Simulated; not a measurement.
{"formula": "Ba2MgRh", "space_group": "R3m", "property": "Bader charges", "method": {"name": "r²SCAN+rVV10, with Bader's analysis of the density", "program": "our DFT code", "known_error": "In our tests on over 100 crystals, our DFT code's and VASP's mean charges of an element differed by 0.01 e in the median, and by about 0.3 e at most, in perchlorates, where our DFT code's match a calculation with all the electrons."}, "notes": ["Sites are numbered by element in the order of the structure's list, and are given only where an element's atoms differ by 0.05 e or more.", "A Bader charge is not an oxidation state: in a salt it's usually smaller, and in an alloy it also counts how the atoms share the space.", "Our own script averages the atoms' charges, and gives any maximum of the density on a bond between two like atoms of a non-metal or metalloid to those atoms.", "The remaining notes are on the crystal's structure and ground state.", "r²SCAN+rVV10 can give a metal moments that are too large, or that the real one lacks, and can choose the wrong order."], "caution": "Some of these results are doubtful; see the notes after them.", "values": {"mean_charges_e": null}, "structure": {"cell": {"a": 4.582, "c": 25.166}, "sites": [["Ba", "3a", 0, 0, 0], ["Ba", "3a", 0, 0, 0.1723], ["Mg", "3a", 0, 0, 0.4196], ["Rh", "3a", 0, 0, 0.7534]], "relaxed_in": "r²SCAN+rVV10", "starting_structure": "a calculated one from the Alexandria database"}, "ground_state": {"method": "r²SCAN+rVV10", "program": "our DFT code", "energy_above_hull_meV_per_atom": 88, "magnetic_order": "ferromagnetic", "kind_of_order_is_decided_in_this_method": false}, "notes_on_the_results": {"notes": ["A run for this analysis departs from the ground state's: a moment differs by 0.64 μB. So one of the two isn't converged, or they are in different states. For that reason its figures, which follow, don't count as the crystal's values.", "Bader charges, in e, as each element's mean: Ba +0.75, Mg +1.08 and Rh −2.58.", "Where an element's atoms differ, their charges by site are: Ba1 +0.80 and Ba2 +0.69.", "The atoms' regions have mean volumes, in Å³, of: Ba 47.3, Mg 12.7 and Rh 45.2.", "The remaining notes are on the crystal's structure and ground state.", "The magnetic order is undecided, since no order with opposed spins was tried."]}, "run_times": {"this_property": ["Our DFT code, r²SCAN+rVV10 single point with Bader charges, 2 runs (4 atoms, 1,728 k-points, spin-polarised): 1.9 to 2.8 min each on 16 vCPUs (AMD EPYC)."]}}